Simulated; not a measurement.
{"formula": "KPmSe2", "space_group": "R-3m", "property": "Bader charges", "method": {"name": "r²SCAN+rVV10, with Bader's analysis of the density", "program": "our DFT code", "known_error": "In our tests on ten compounds of lanthanides with 4f in the core, our DFT code's charge on the lanthanide was 0.03 to 0.08 e higher than VASP's, and no other element's differed by more."}, "notes": ["A Bader charge is not an oxidation state: in a salt it's usually smaller, and in an alloy it also counts how the atoms share the space.", "Our own script averages the atoms' charges, and gives any maximum of the density on a bond between two like atoms of a non-metal or metalloid to those atoms.", "The remaining notes are on the crystal's structure and ground state.", "Pm is calculated as trivalent, with its 4f electrons held in the core, so their moment and levels are left out. Its PAW file is pslibrary's, regenerated with an added f projector that was set by agreement with VASP.", "The gap in r²SCAN+rVV10 is usually too narrow, but the 4f levels that are left out, above all Pr's and Tb's, can really lie inside a wide gap, and make the real one narrower still."], "values": {"mean_charges_e": {"K": 0.8, "Pm": 1.88, "Se": -1.34}, "mean_basin_volumes_Å3": {"K": 21.4, "Pm": 19.4, "Se": 39.7}}, "structure": {"cell": {"a": 4.281, "c": 22.702}, "sites": [["K", "3a", 0, 0, 0], ["Pm", "3b", 0, 0, 0.5], ["Se", "6c", 0, 0, 0.2377]], "relaxed_in": "r²SCAN+rVV10", "starting_structure": "a calculated one from the Alexandria database"}, "ground_state": {"method": "r²SCAN+rVV10", "program": "our DFT code", "energy_above_hull_meV_per_atom": 0, "magnetic_order_without_4f_moments": "none"}, "run_times": {"this_property": ["Our DFT code, r²SCAN+rVV10 single point with Bader charges (4 atoms, 392 k-points): 16 s on 4 vCPUs (Intel Xeon)."]}}